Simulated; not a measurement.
{"series": "A molecule breaks one of a surface atom's bonds (the proton's relay: H₂O; the surface: Si(110), with one H on each top Si atom; the site: 1; the bond: to H; the atom's end groups: H; the atom's bonds to the solid: 3)", "what_changes": "the etchant", "about": "These values are gathered from the members' own records, and the series may have further members that aren't given here. A pair of members is compared in the methods that have both. The methods disagree on it if two put it in opposite orders, each by more than any stated margin, and it's otherwise too close to tell if one is within that margin. Signs are counted likewise. A percentage is null where the mean size is within the margin. Agreement between methods doesn't show that they're right.", "quantities": [{"quantity": "the barrier from the lowest earlier minimum on the surface to the saddle, in eV", "methods_and_checks": ["Plane-wave PAW DFT on slabs in VASP 6.6.1, with no zero-point terms. A learned potential proposed the structures, r²SCAN+rVV10 converged them, and any other method is a single point on those. Where 17 saddles from the same search were set against experiments, mostly for small molecules on silicon and metals, r²SCAN+rVV10's energy from the gas was off by 0.38 eV on average (70% of their mean size), and too low in 16. Against seven measured activation energies of eliminations from silanes, halodisilanes and germanes in the gas, r²SCAN+rVV10 with zero-point terms was off by 0.18 eV on average (8%), and missed our mark on the changes between like reactions (0.28 eV off, or about 100% of their mean size). On those molecules ωB97M-V (7%) and CCSD(T) (5%) met our marks. The highest step of one atom's removal didn't predict the measured activation energies of eight whole etches of Si and SiO₂, and missed our mark. Three of those, all by halogens or their atoms, had a stage for which no path to a stable product was found, and the other five were off by 0.8 eV on average (about 80%). These checks, and any counts of repeated searches, are from calculations in our DFT code, another code. The quickest 26 of 28 steps that were searched afresh in both codes had the same sort of outcome, though in one a search found only a part of the path. Their r²SCAN+rVV10 barriers and other energies differed by a mean 0.018 eV (under 2%), and by at most 0.05 eV but for two reaction energies (0.13 and 0.28 eV), whose searches probably found different products. The other 2 weren't compared. RPBE has no dispersion term, so can put a state that dispersion binds, as it does a large adsorbed molecule, far too high. The methods' agreement is therefore also counted without it. A value “on a cluster” is a hybrid's on the slab, corrected to the named method on a cluster that is cut from it, and so isn't independent of that hybrid's."], "members": [{"member": "HF", "r²SCAN+rVV10": 1.18, "CCSD(T) on a cluster": 1.59, "HSE06-D3(BJ)": 1.36, "rev-vdW-DF2": 1.15, "RPBE": 1.48, "ωB97M-V on a cluster": 1.45}, {"member": "H₂O", "r²SCAN+rVV10": 1.31, "CCSD(T) on a cluster": 1.77, "HSE06-D3(BJ)": 1.45, "rev-vdW-DF2": 1.31, "RPBE": 1.77, "ωB97M-V on a cluster": 1.65}], "agreement": {"margin": 0.03, "all methods but CCSD(T) on a cluster and RPBE and ωB97M-V on a cluster": {"on_each_member's_sign": {"agree": 2, "disagree": 0}, "on_each_pair's_order": {"agree": 1, "disagree": 0}}, "all methods": {"on_each_member's_sign": {"agree": 2, "disagree": 0}, "on_each_pair's_order": {"agree": 1, "disagree": 0}}, "HSE06-D3(BJ) against r²SCAN+rVV10": {"on_each_member's_sign": {"agree": 2, "disagree": 0}, "on_each_pair's_order": {"agree": 1, "disagree": 0}, "mean_difference": 0.16, "mean_absolute_difference_as_percent_of_the_mean_size": 12.9, "mean_absolute_difference_in_changes_between_members_as_percent_of_their_mean_size": 30.8}, "rev-vdW-DF2 against r²SCAN+rVV10": {"on_each_member's_sign": {"agree": 2, "disagree": 0}, "on_each_pair's_order": {"agree": 1, "disagree": 0}, "mean_difference": -0.015, "mean_absolute_difference_as_percent_of_the_mean_size": 1.2, "mean_absolute_difference_in_changes_between_members_as_percent_of_their_mean_size": 23.1}, "CCSD(T) on a cluster against r²SCAN+rVV10": {"on_each_member's_sign": {"agree": 2, "disagree": 0}, "on_each_pair's_order": {"agree": 1, "disagree": 0}, "mean_difference": 0.435, "mean_absolute_difference_as_percent_of_the_mean_size": 34.9, "mean_absolute_difference_in_changes_between_members_as_percent_of_their_mean_size": 38.5}, "RPBE against r²SCAN+rVV10": {"on_each_member's_sign": {"agree": 2, "disagree": 0}, "on_each_pair's_order": {"agree": 1, "disagree": 0}, "mean_difference": 0.38, "mean_absolute_difference_as_percent_of_the_mean_size": 30.5, "mean_absolute_difference_in_changes_between_members_as_percent_of_their_mean_size": 123.1}, "ωB97M-V on a cluster against r²SCAN+rVV10": {"on_each_member's_sign": {"agree": 2, "disagree": 0}, "on_each_pair's_order": {"agree": 1, "disagree": 0}, "mean_difference": 0.305, "mean_absolute_difference_as_percent_of_the_mean_size": 24.5, "mean_absolute_difference_in_changes_between_members_as_percent_of_their_mean_size": 53.8}}}, {"quantity": "the largest rise on the whole way from the reactants to the products, any desorption included, in eV", "methods_and_checks": ["Plane-wave PAW DFT on slabs in VASP 6.6.1, with no zero-point terms. A learned potential proposed the structures, r²SCAN+rVV10 converged them, and any other method is a single point on those. Where 17 saddles from the same search were set against experiments, mostly for small molecules on silicon and metals, r²SCAN+rVV10's energy from the gas was off by 0.38 eV on average (70% of their mean size), and too low in 16. Against seven measured activation energies of eliminations from silanes, halodisilanes and germanes in the gas, r²SCAN+rVV10 with zero-point terms was off by 0.18 eV on average (8%), and missed our mark on the changes between like reactions (0.28 eV off, or about 100% of their mean size). On those molecules ωB97M-V (7%) and CCSD(T) (5%) met our marks. The highest step of one atom's removal didn't predict the measured activation energies of eight whole etches of Si and SiO₂, and missed our mark. Three of those, all by halogens or their atoms, had a stage for which no path to a stable product was found, and the other five were off by 0.8 eV on average (about 80%). These checks, and any counts of repeated searches, are from calculations in our DFT code, another code. The quickest 26 of 28 steps that were searched afresh in both codes had the same sort of outcome, though in one a search found only a part of the path. Their r²SCAN+rVV10 barriers and other energies differed by a mean 0.018 eV (under 2%), and by at most 0.05 eV but for two reaction energies (0.13 and 0.28 eV), whose searches probably found different products. The other 2 weren't compared. RPBE has no dispersion term, so can put a state that dispersion binds, as it does a large adsorbed molecule, far too high. The methods' agreement is therefore also counted without it. A value “on a cluster” is a hybrid's on the slab, corrected to the named method on a cluster that is cut from it, and so isn't independent of that hybrid's."], "members": [{"member": "HF", "r²SCAN+rVV10": 1.18, "CCSD(T) on a cluster": 1.59, "HSE06-D3(BJ)": 1.36, "rev-vdW-DF2": 1.15, "RPBE": 1.48, "ωB97M-V on a cluster": 1.45}, {"member": "H₂O", "r²SCAN+rVV10": 1.31, "CCSD(T) on a cluster": 1.77, "HSE06-D3(BJ)": 1.45, "rev-vdW-DF2": 1.31, "RPBE": 1.77, "ωB97M-V on a cluster": 1.65}], "agreement": {"margin": 0.03, "all methods but CCSD(T) on a cluster and RPBE and ωB97M-V on a cluster": {"on_each_member's_sign": {"agree": 2, "disagree": 0}, "on_each_pair's_order": {"agree": 1, "disagree": 0}}, "all methods": {"on_each_member's_sign": {"agree": 2, "disagree": 0}, "on_each_pair's_order": {"agree": 1, "disagree": 0}}, "HSE06-D3(BJ) against r²SCAN+rVV10": {"on_each_member's_sign": {"agree": 2, "disagree": 0}, "on_each_pair's_order": {"agree": 1, "disagree": 0}, "mean_difference": 0.16, "mean_absolute_difference_as_percent_of_the_mean_size": 12.9, "mean_absolute_difference_in_changes_between_members_as_percent_of_their_mean_size": 30.8}, "rev-vdW-DF2 against r²SCAN+rVV10": {"on_each_member's_sign": {"agree": 2, "disagree": 0}, "on_each_pair's_order": {"agree": 1, "disagree": 0}, "mean_difference": -0.015, "mean_absolute_difference_as_percent_of_the_mean_size": 1.2, "mean_absolute_difference_in_changes_between_members_as_percent_of_their_mean_size": 23.1}, "CCSD(T) on a cluster against r²SCAN+rVV10": {"on_each_member's_sign": {"agree": 2, "disagree": 0}, "on_each_pair's_order": {"agree": 1, "disagree": 0}, "mean_difference": 0.435, "mean_absolute_difference_as_percent_of_the_mean_size": 34.9, "mean_absolute_difference_in_changes_between_members_as_percent_of_their_mean_size": 38.5}, "RPBE against r²SCAN+rVV10": {"on_each_member's_sign": {"agree": 2, "disagree": 0}, "on_each_pair's_order": {"agree": 1, "disagree": 0}, "mean_difference": 0.38, "mean_absolute_difference_as_percent_of_the_mean_size": 30.5, "mean_absolute_difference_in_changes_between_members_as_percent_of_their_mean_size": 123.1}, "ωB97M-V on a cluster against r²SCAN+rVV10": {"on_each_member's_sign": {"agree": 2, "disagree": 0}, "on_each_pair's_order": {"agree": 1, "disagree": 0}, "mean_difference": 0.305, "mean_absolute_difference_as_percent_of_the_mean_size": 24.5, "mean_absolute_difference_in_changes_between_members_as_percent_of_their_mean_size": 53.8}}}, {"quantity": "the saddle's energy from the gas, in eV", "methods_and_checks": ["Plane-wave PAW DFT on slabs in VASP 6.6.1, with no zero-point terms. A learned potential proposed the structures, r²SCAN+rVV10 converged them, and any other method is a single point on those. Where 17 saddles from the same search were set against experiments, mostly for small molecules on silicon and metals, r²SCAN+rVV10's energy from the gas was off by 0.38 eV on average (70% of their mean size), and too low in 16. Against seven measured activation energies of eliminations from silanes, halodisilanes and germanes in the gas, r²SCAN+rVV10 with zero-point terms was off by 0.18 eV on average (8%), and missed our mark on the changes between like reactions (0.28 eV off, or about 100% of their mean size). On those molecules ωB97M-V (7%) and CCSD(T) (5%) met our marks. The highest step of one atom's removal didn't predict the measured activation energies of eight whole etches of Si and SiO₂, and missed our mark. Three of those, all by halogens or their atoms, had a stage for which no path to a stable product was found, and the other five were off by 0.8 eV on average (about 80%). These checks, and any counts of repeated searches, are from calculations in our DFT code, another code. The quickest 26 of 28 steps that were searched afresh in both codes had the same sort of outcome, though in one a search found only a part of the path. Their r²SCAN+rVV10 barriers and other energies differed by a mean 0.018 eV (under 2%), and by at most 0.05 eV but for two reaction energies (0.13 and 0.28 eV), whose searches probably found different products. The other 2 weren't compared. RPBE has no dispersion term, so can put a state that dispersion binds, as it does a large adsorbed molecule, far too high. The methods' agreement is therefore also counted without it. A value “on a cluster” is a hybrid's on the slab, corrected to the named method on a cluster that is cut from it, and so isn't independent of that hybrid's."], "members": [{"member": "HF", "r²SCAN+rVV10": 0.47, "CCSD(T) on a cluster": 1.01, "HSE06-D3(BJ)": 0.71, "rev-vdW-DF2": 0.5, "RPBE": 1.22, "ωB97M-V on a cluster": 0.81}, {"member": "H₂O", "r²SCAN+rVV10": 0.78, "CCSD(T) on a cluster": 1.31, "HSE06-D3(BJ)": 0.96, "rev-vdW-DF2": 0.82, "RPBE": 1.67, "ωB97M-V on a cluster": 1.16}], "agreement": {"margin": 0.03, "all methods but CCSD(T) on a cluster and RPBE and ωB97M-V on a cluster": {"on_each_member's_sign": {"agree": 2, "disagree": 0}, "on_each_pair's_order": {"agree": 1, "disagree": 0}}, "all methods": {"on_each_member's_sign": {"agree": 2, "disagree": 0}, "on_each_pair's_order": {"agree": 1, "disagree": 0}}, "HSE06-D3(BJ) against r²SCAN+rVV10": {"on_each_member's_sign": {"agree": 2, "disagree": 0}, "on_each_pair's_order": {"agree": 1, "disagree": 0}, "mean_difference": 0.21, "mean_absolute_difference_as_percent_of_the_mean_size": 33.6, "mean_absolute_difference_in_changes_between_members_as_percent_of_their_mean_size": 19.4}, "rev-vdW-DF2 against r²SCAN+rVV10": {"on_each_member's_sign": {"agree": 2, "disagree": 0}, "on_each_pair's_order": {"agree": 1, "disagree": 0}, "mean_difference": 0.035, "mean_absolute_difference_as_percent_of_the_mean_size": 5.6, "mean_absolute_difference_in_changes_between_members_as_percent_of_their_mean_size": 3.2}, "CCSD(T) on a cluster against r²SCAN+rVV10": {"on_each_member's_sign": {"agree": 2, "disagree": 0}, "on_each_pair's_order": {"agree": 1, "disagree": 0}, "mean_difference": 0.535, "mean_absolute_difference_as_percent_of_the_mean_size": 85.6, "mean_absolute_difference_in_changes_between_members_as_percent_of_their_mean_size": 3.2}, "RPBE against r²SCAN+rVV10": {"on_each_member's_sign": {"agree": 2, "disagree": 0}, "on_each_pair's_order": {"agree": 1, "disagree": 0}, "mean_difference": 0.82, "mean_absolute_difference_as_percent_of_the_mean_size": 131.2, "mean_absolute_difference_in_changes_between_members_as_percent_of_their_mean_size": 45.2}, "ωB97M-V on a cluster against r²SCAN+rVV10": {"on_each_member's_sign": {"agree": 2, "disagree": 0}, "on_each_pair's_order": {"agree": 1, "disagree": 0}, "mean_difference": 0.36, "mean_absolute_difference_as_percent_of_the_mean_size": 57.6, "mean_absolute_difference_in_changes_between_members_as_percent_of_their_mean_size": 12.9}}}, {"quantity": "the adsorption energy, in eV", "methods_and_checks": ["Plane-wave PAW DFT on slabs in VASP 6.6.1, with no zero-point terms. A learned potential proposed the structures, r²SCAN+rVV10 converged them, and any other method is a single point on those. Where 17 saddles from the same search were set against experiments, mostly for small molecules on silicon and metals, r²SCAN+rVV10's energy from the gas was off by 0.38 eV on average (70% of their mean size), and too low in 16. Against seven measured activation energies of eliminations from silanes, halodisilanes and germanes in the gas, r²SCAN+rVV10 with zero-point terms was off by 0.18 eV on average (8%), and missed our mark on the changes between like reactions (0.28 eV off, or about 100% of their mean size). On those molecules ωB97M-V (7%) and CCSD(T) (5%) met our marks. The highest step of one atom's removal didn't predict the measured activation energies of eight whole etches of Si and SiO₂, and missed our mark. Three of those, all by halogens or their atoms, had a stage for which no path to a stable product was found, and the other five were off by 0.8 eV on average (about 80%). These checks, and any counts of repeated searches, are from calculations in our DFT code, another code. The quickest 26 of 28 steps that were searched afresh in both codes had the same sort of outcome, though in one a search found only a part of the path. Their r²SCAN+rVV10 barriers and other energies differed by a mean 0.018 eV (under 2%), and by at most 0.05 eV but for two reaction energies (0.13 and 0.28 eV), whose searches probably found different products. The other 2 weren't compared. RPBE has no dispersion term, so can put a state that dispersion binds, as it does a large adsorbed molecule, far too high. The methods' agreement is therefore also counted without it. A value “on a cluster” is a hybrid's on the slab, corrected to the named method on a cluster that is cut from it, and so isn't independent of that hybrid's."], "members": [{"member": "HF", "r²SCAN+rVV10": -0.71, "CCSD(T) on a cluster": -0.58, "HSE06-D3(BJ)": -0.65, "rev-vdW-DF2": -0.65, "RPBE": -0.26, "ωB97M-V on a cluster": -0.64}, {"member": "H₂O", "r²SCAN+rVV10": -0.53, "CCSD(T) on a cluster": -0.46, "HSE06-D3(BJ)": -0.49, "rev-vdW-DF2": -0.49, "RPBE": -0.09, "ωB97M-V on a cluster": -0.49}], "agreement": {"margin": 0.03, "all methods but CCSD(T) on a cluster and RPBE and ωB97M-V on a cluster": {"on_each_member's_sign": {"agree": 2, "disagree": 0}, "on_each_pair's_order": {"agree": 1, "disagree": 0}}, "all methods": {"on_each_member's_sign": {"agree": 2, "disagree": 0}, "on_each_pair's_order": {"agree": 1, "disagree": 0}}, "HSE06-D3(BJ) against r²SCAN+rVV10": {"on_each_member's_sign": {"agree": 2, "disagree": 0}, "on_each_pair's_order": {"agree": 1, "disagree": 0}, "mean_difference": 0.05, "mean_absolute_difference_as_percent_of_the_mean_size": 8.1, "mean_absolute_difference_in_changes_between_members_as_percent_of_their_mean_size": 11.1}, "rev-vdW-DF2 against r²SCAN+rVV10": {"on_each_member's_sign": {"agree": 2, "disagree": 0}, "on_each_pair's_order": {"agree": 1, "disagree": 0}, "mean_difference": 0.05, "mean_absolute_difference_as_percent_of_the_mean_size": 8.1, "mean_absolute_difference_in_changes_between_members_as_percent_of_their_mean_size": 11.1}, "CCSD(T) on a cluster against r²SCAN+rVV10": {"on_each_member's_sign": {"agree": 2, "disagree": 0}, "on_each_pair's_order": {"agree": 1, "disagree": 0}, "mean_difference": 0.1, "mean_absolute_difference_as_percent_of_the_mean_size": 16.1, "mean_absolute_difference_in_changes_between_members_as_percent_of_their_mean_size": 33.3}, "RPBE against r²SCAN+rVV10": {"on_each_member's_sign": {"agree": 2, "disagree": 0}, "on_each_pair's_order": {"agree": 1, "disagree": 0}, "mean_difference": 0.445, "mean_absolute_difference_as_percent_of_the_mean_size": 71.8, "mean_absolute_difference_in_changes_between_members_as_percent_of_their_mean_size": 5.6}, "ωB97M-V on a cluster against r²SCAN+rVV10": {"on_each_member's_sign": {"agree": 2, "disagree": 0}, "on_each_pair's_order": {"agree": 1, "disagree": 0}, "mean_difference": 0.055, "mean_absolute_difference_as_percent_of_the_mean_size": 8.9, "mean_absolute_difference_in_changes_between_members_as_percent_of_their_mean_size": 16.7}}}, {"quantity": "the reaction energy, in eV", "methods_and_checks": ["Plane-wave PAW DFT on slabs in VASP 6.6.1, with no zero-point terms. A learned potential proposed the structures, r²SCAN+rVV10 converged them, and any other method is a single point on those. Where 17 saddles from the same search were set against experiments, mostly for small molecules on silicon and metals, r²SCAN+rVV10's energy from the gas was off by 0.38 eV on average (70% of their mean size), and too low in 16. Against seven measured activation energies of eliminations from silanes, halodisilanes and germanes in the gas, r²SCAN+rVV10 with zero-point terms was off by 0.18 eV on average (8%), and missed our mark on the changes between like reactions (0.28 eV off, or about 100% of their mean size). On those molecules ωB97M-V (7%) and CCSD(T) (5%) met our marks. The highest step of one atom's removal didn't predict the measured activation energies of eight whole etches of Si and SiO₂, and missed our mark. Three of those, all by halogens or their atoms, had a stage for which no path to a stable product was found, and the other five were off by 0.8 eV on average (about 80%). These checks, and any counts of repeated searches, are from calculations in our DFT code, another code. The quickest 26 of 28 steps that were searched afresh in both codes had the same sort of outcome, though in one a search found only a part of the path. Their r²SCAN+rVV10 barriers and other energies differed by a mean 0.018 eV (under 2%), and by at most 0.05 eV but for two reaction energies (0.13 and 0.28 eV), whose searches probably found different products. The other 2 weren't compared. RPBE has no dispersion term, so can put a state that dispersion binds, as it does a large adsorbed molecule, far too high. The methods' agreement is therefore also counted without it. A value “on a cluster” is a hybrid's on the slab, corrected to the named method on a cluster that is cut from it, and so isn't independent of that hybrid's."], "members": [{"member": "HF", "r²SCAN+rVV10": -1.01, "CCSD(T) on a cluster": -0.91, "HSE06-D3(BJ)": -0.83, "rev-vdW-DF2": -0.98, "RPBE": -0.84, "ωB97M-V on a cluster": -0.94}, {"member": "H₂O", "r²SCAN+rVV10": -0.62, "CCSD(T) on a cluster": -0.54, "HSE06-D3(BJ)": -0.48, "rev-vdW-DF2": -0.61, "RPBE": -0.37, "ωB97M-V on a cluster": -0.55}], "agreement": {"margin": 0.03, "all methods but CCSD(T) on a cluster and RPBE and ωB97M-V on a cluster": {"on_each_member's_sign": {"agree": 2, "disagree": 0}, "on_each_pair's_order": {"agree": 1, "disagree": 0}}, "all methods": {"on_each_member's_sign": {"agree": 2, "disagree": 0}, "on_each_pair's_order": {"agree": 1, "disagree": 0}}, "HSE06-D3(BJ) against r²SCAN+rVV10": {"on_each_member's_sign": {"agree": 2, "disagree": 0}, "on_each_pair's_order": {"agree": 1, "disagree": 0}, "mean_difference": 0.16, "mean_absolute_difference_as_percent_of_the_mean_size": 19.6, "mean_absolute_difference_in_changes_between_members_as_percent_of_their_mean_size": 10.3}, "rev-vdW-DF2 against r²SCAN+rVV10": {"on_each_member's_sign": {"agree": 2, "disagree": 0}, "on_each_pair's_order": {"agree": 1, "disagree": 0}, "mean_difference": 0.02, "mean_absolute_difference_as_percent_of_the_mean_size": 2.5, "mean_absolute_difference_in_changes_between_members_as_percent_of_their_mean_size": 5.1}, "CCSD(T) on a cluster against r²SCAN+rVV10": {"on_each_member's_sign": {"agree": 2, "disagree": 0}, "on_each_pair's_order": {"agree": 1, "disagree": 0}, "mean_difference": 0.09, "mean_absolute_difference_as_percent_of_the_mean_size": 11.0, "mean_absolute_difference_in_changes_between_members_as_percent_of_their_mean_size": 5.1}, "RPBE against r²SCAN+rVV10": {"on_each_member's_sign": {"agree": 2, "disagree": 0}, "on_each_pair's_order": {"agree": 1, "disagree": 0}, "mean_difference": 0.21, "mean_absolute_difference_as_percent_of_the_mean_size": 25.8, "mean_absolute_difference_in_changes_between_members_as_percent_of_their_mean_size": 20.5}, "ωB97M-V on a cluster against r²SCAN+rVV10": {"on_each_member's_sign": {"agree": 2, "disagree": 0}, "on_each_pair's_order": {"agree": 1, "disagree": 0}, "mean_difference": 0.07, "mean_absolute_difference_as_percent_of_the_mean_size": 8.6, "mean_absolute_difference_in_changes_between_members_as_percent_of_their_mean_size": 0.0}}}]}